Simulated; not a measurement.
{"formula": "C12H12ClNO2S3", "space_group": "P-1", "property": "refractive index and optical absorption", "method": {"name": "r²SCAN+rVV10 by independent particles, moved to HSE06's gap, without excitons, local fields, phonons or spin–orbit coupling", "program": "dft", "known_error": "In our tests on three crystals of molecules or rare-gas atoms the refractive index was 6 to 9% too high, partly because their relaxed cells are denser than the measured ones."}, "notes": ["Local fields, which are strong in a molecule or a molecular ion, would lower the index most along its bonds, and can halve the birefringence, though they hardly changed a carbonate's.", "The onsets rest on HSE06's gap, which is too narrow in such crystals, and leave out excitons, which lower a real edge and so take back much of that error, or reverse it. In our two tests, that gap lay 0.3 and 0.4 eV above the measured edge of absorption.", "Coordinates of k are in the reciprocal axes of the conventional cell."], "caution": "The crystal's structure or ground state is in some doubt; see the notes after the results.", "structure": {"cell": {"a": 4.361, "b": 12.145, "c": 13.338, "alpha": 92.4, "beta": 95.84, "gamma": 95.81}, "sites": [["C", "2i", 0.0224, 0.1491, 0.0888], ["C", "2i", 0.0339, 0.4294, 0.8376], ["C", "2i", 0.0661, 0.9528, 0.8706], ["C", "2i", 0.0797, 0.0156, 0.2189], ["C", "2i", 0.0844, 0.2051, 0.5769], ["C", "2i", 0.0975, 0.7391, 0.0645], ["C", "2i", 0.1, 0.3708, 0.4463], ["C", "2i", 0.1385, 0.8265, 0.006], ["C", "2i", 0.2634, 0.22, 0.1427], ["C", "2i", 0.2876, 0.7374, 0.163], ["C", "2i", 0.3184, 0.0875, 0.2697], ["C", "2i", 0.4111, 0.1895, 0.2325], ["H", "2i", 0.0087, 0.9366, 0.2483], ["H", "2i", 0.1521, 0.6384, 0.5675], ["H", "2i", 0.1679, 0.8072, 0.43], ["H", "2i", 0.1837, 0.1791, 0.6493], ["H", "2i", 0.1772, 0.1623, 0.515], ["H", "2i", 0.1918, 0.4547, 0.4311], ["H", "2i", 0.2003, 0.31, 0.4005], ["H", "2i", 0.2534, 1.0087, 0.91], ["H", "2i", 0.2925, 0.6308, 0.2845], ["H", "2i", 0.3206, 0.8894, 0.0385], ["H", "2i", 0.341, 0.2999, 0.1158], ["H", "2i", 0.3994, 0.7564, 0.7272], ["O", "2i", 0.4459, 0.6376, 0.4089], ["O", "2i", 0.4959, 0.8073, 0.198], ["N", "2i", 0.1937, 0.6434, 0.2118], ["S", "2i", 0.1613, 0.3807, 0.9547], ["S", "2i", 0.1774, 0.548, 0.7984], ["S", "2i", 0.2015, 0.351, 0.5773], ["Cl", "2i", 0.5072, 0.0492, 0.3816]], "relaxed_in": "r²SCAN+rVV10", "starting_structure": "a measured one from the Crystallography Open Database"}, "values": {"refractive_index_at_long_wavelengths": 1.95, "electronic_permittivity": 3.81, "refractive_index_at_589_nm": 2.14, "refractive_index_at_589_nm_by_polarisation": {"at 42° from a": 1.59, "at 49° from a": 2.02, "at 43° from c": 2.67}, "birefringence_at_long_wavelengths": 0.719, "birefringence_at_589_nm": 1.078, "abbe_number": null, "onset_of_direct_absorption_at_1_per_μm_eV": 2.71, "onset_above_band_gap_eV": 0.24, "onset_of_direct_absorption_at_10_per_μm_eV": 2.86, "direct_absorption_at_589_nm_per_μm": 0, "efficiency_of_an_ideal_solar_cell_0.5_μm_thick_by_direct_absorption_percent": 7.1}, "ground_state": {"method": "r²SCAN+rVV10", "program": "dft", "energy_above_hull_meV_per_atom": 237, "magnetic_order": "none"}, "notes_on_the_results": {"notes": ["Every transition is moved up by 0.78 eV, which makes the least direct gap 2.71 eV, as in HSE06. The band gap in HSE06 is 2.48 eV, and without phonons nothing is absorbed between the two.", "The transition across r²SCAN+rVV10's least direct gap, at the zone-boundary point k = (0, 0.5, −0.5), is weak: its Kane energy 2|p|²/m is 0.17 eV, as a mean over polarisations. The first transition at that point whose mean Kane energy is 1 eV or more lies 0.31 eV higher.", "Some polarisation reaches 1 per μm at 2.71 eV, and at 4.16 eV all of them do, a spread of 1.44 eV. The first polarisation lies at 40° from b and the last at 44° from c, 76° apart. In between, the strongest absorption falls back to 0.44 per μm, at 3.75 eV.", "Up to 10 eV, the mean ε₂, smoothed by 0.1 eV, has 5 peaks, of which the lowest in energy and the most prominent are 6.4 at 3.1 eV, 1.8 at 3.9 eV, 2.2 at 6.0 eV and 2.1 at 7.1 eV.", "The mean index rises by 0.2870 from 656 to 486 nm, for an Abbe number of 4.0, which doesn't count, since the crystal absorbs at or near those wavelengths.", "Sunlight (AM1.5G) offers 6.5 mA/cm² above the band gap of 2.48 eV, of which a film 500 nm thick on a mirror, with no reflection at its front, absorbs 3.6 by direct transitions. With only the radiative loss of a perfect absorber with that gap, a film's efficiency would be 7.1%.", "The remaining notes are on the crystal's structure and ground state.", "In our tests on crystals of molecules, so narrow a gap in r²SCAN+rVV10 was typically 25 to 40% narrower than HSE06's, which may itself be too narrow."]}, "run_times": {"this_property": ["HSE06 single point with band energies (62 atoms, 12 k-points, bands at 5 k-points): 31 s on 32 vCPUs (AMD EPYC).", "r²SCAN+rVV10 single point with independent-particle optics (62 atoms, 28 k-points, 263 bands, k·p interpolation between the k-points): 1.8 min on 16 vCPUs (Intel Xeon).", "r²SCAN+rVV10 single point with independent-particle optics (62 atoms, 28 k-points, 1 k-point for the optics, 83 empty bands): 48 s on 16 vCPUs (Intel Xeon).", "Together these used 59 vCPU-minutes."]}}